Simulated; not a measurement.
{"formula": "Th2Au3Zn", "space_group": "Imm2", "property": "Mössbauer parameters", "of": {"nucleus": "197Au"}, "method": {"name": "r²SCAN", "program": "dft", "known_error": "Those of linear gold(I) were 11 to 38% too small, and those of square-planar gold(III) up to 1.9 mm/s off, most of all where the measured one is near zero."}, "notes": ["Spin–orbit coupling is left out, which can move the gradients at and beside Th and Au. In our tests it moved some heavy elements' by next to nothing, and Bi's in Bi₂Se₃ by over half.", "The line was fitted to shifts from −1.47 to +2.45 mm/s, so one outside that range may be further off."], "values": {"sites": {"Au1": {"isomer_shift_mm_per_s": null, "quadrupole_splitting_mm_per_s": 4.52, "Vzz_1e21_V_per_m2": 42.1, "asymmetry": 0.27, "Vzz_axis": "along b"}, "Au2": {"isomer_shift_mm_per_s": null, "quadrupole_splitting_mm_per_s": 3.7, "Vzz_1e21_V_per_m2": 34.9, "asymmetry": 0.08, "Vzz_axis": "along b"}, "Au3": {"isomer_shift_mm_per_s": null, "quadrupole_splitting_mm_per_s": 4.31, "Vzz_1e21_V_per_m2": 40.2, "asymmetry": 0.26, "Vzz_axis": "along b"}}}, "structure": {"cell": {"a": 4.693, "b": 6.976, "c": 8.178}, "sites": [["Th", "4d", 0, 0.255, 0], ["Au", "2a", 0, 0, 0.317], ["Au", "2a", 0, 0, 0.6627], ["Au", "2b", 0, 0.5, 0.3514], ["Zn", "2b", 0, 0.5, 0.6699]], "relaxed_in": "r²SCAN", "starting_structure": "a guess, made by putting other elements into another crystal's structure, and relaxing or resizing it with learned potentials"}, "ground_state": {"method": "r²SCAN", "program": "dft", "energy_above_hull_meV_per_atom": 0, "magnetic_order": "none"}, "notes_on_the_results": {"notes": ["The parameters are for atoms at rest. Velocities are for the γ ray of 77.3 keV. The splitting has the sign of eQVzz, for the ground level's tabulated quadrupole moment Q of +547 mb (Stone, IAEA, INDC(NDS)-0833, 2021). A site's number counts its element's sites in the structure's order.", "At Au1 the isomer shift comes out as +5.30 mm/s.", "At Au2 the isomer shift comes out as +5.17 mm/s.", "At Au3 the isomer shift comes out as +5.24 mm/s.", "By Löwdin's projections in the DFT code, Au1's d orbitals hold 9.55 electrons, and dxy + dx²−y² − (dxz + dyz)/2 − dz² is −0.04, with z along the axis of Vzz; Au2's d orbitals hold 9.55 electrons, and dxy + dx²−y² − (dxz + dyz)/2 − dz² is −0.03, with z along the axis of Vzz; Au3's d orbitals hold 9.56 electrons, and dxy + dx²−y² − (dxz + dyz)/2 − dz² is −0.04, with z along the axis of Vzz. These counts move charge from anions to cations, so they compare only between sites with like neighbours, and to about 0.03 electron. A positive imbalance makes Vzz more positive, but uneven p orbitals, which aren't counted, often outweigh it.", "The isomer shift is against a source in Pt, from the density at the nucleus by a straight line that is fitted to the measured shifts of 12 sites. It misses those by nearly a fifth of their range, so the shift isn't given as a value.", "The remaining notes are on the crystal's structure and ground state.", "The crystal's relaxation began in space group Cm with 6 atoms in the primitive cell, and ended within 0.03 Å of the higher symmetry of space group Imm2."]}, "run_times": {"this_property": ["r²SCAN single point with electric field gradients (6 atoms, 3,000 k-points): 41 s on 16 vCPUs (Intel Xeon).", "r²SCAN single point with electric field gradients on a coarser k-mesh as a check (6 atoms, 1,440 k-points): 2.2 min on 4 vCPUs (Intel Xeon).", "r²SCAN single point (6 atoms, 648 k-points): 87 s on 4 vCPUs (Intel Xeon).", "Together these used 25 vCPU-minutes."]}}